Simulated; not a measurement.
{"formula": "YbCoO3", "space_group": "Pnma", "property": "band gap", "method": {"name": "HSE06, without phonons or spin–orbit coupling", "program": "dft", "known_error": "We have no test on such magnets, and in our tests on 44 magnetic insulators of 3d metals HSE06 missed the measured gap by 0.7 eV on average."}, "notes": ["The least direct gap is taken within one spin.", "If this gap lies between the filled and the empty d levels of Co, HSE06 may overstate it, since in pyrite it sets such levels over 1 eV farther apart than GW does (Zhang and Jiang, 2021, Front. Chem. 9, 747972).", "Spin–orbit coupling, which is left out, splits a partly filled f shell, and may change this gap markedly.", "Coordinates of k are in the reciprocal axes of the conventional cell.", "The remaining notes are on the crystal's structure and ground state.", "r²SCAN binds trivalent Yb too weakly, by about 0.6 eV for each Yb atom beyond its usual error, and divalent YbCl₂ by 0.4, in our tests against measurement. It also puts Yb's filled 4f levels too high, which narrows the gap of a compound of divalent Yb or closes it.", "r²SCAN+U can choose the wrong magnetic order, or give one to a crystal that really has none."], "caution": "The crystal's structure or ground state is in some doubt; see the notes after the results.", "values": {"band_gap_eV": 3.14, "gap_type": "between opposite spins", "valence_top_at": "zone-boundary point k = (0.5, 0, 0.5)", "conduction_bottom_at": "Γ", "least_direct_gap_eV": 3.17, "least_direct_gap_at": "Γ", "band_gap_with_spin_orbit_eV": null, "sizes_of_the_largest_moments_within_atomic_spheres_μB": {"Yb": 0.99}}, "structure": {"cell": {"a": 5.402, "b": 7.304, "c": 5.117}, "sites": [["Yb", "4c", 0.0706, 0.25, 0.4818], ["Co", "4a", 0, 0, 0], ["O", "4c", 0.4668, 0.25, 0.6052], ["O", "8d", 0.1977, 0.5526, 0.6916]], "relaxed_in": "r²SCAN+U (U = 2.3 eV on Co)", "starting_structure": "a measured one from the Crystallography Open Database"}, "ground_state": {"method": "r²SCAN+U", "program": "dft", "energy_above_hull_meV_per_atom": 26, "band_gap_eV": 0.63, "band_gap_with_spin_orbit_eV": 0.63, "magnetic_order": "ferromagnetic", "kind_of_order_is_decided_in_this_method": false}, "notes_on_the_results": {"notes": ["The valence top is in the majority spin, and the conduction bottom in the other.", "HSE06 with spin–orbit coupling isn't set up here for magnets. The change that the coupling makes in r²SCAN+U would leave a gap of 3.13 eV, but what it does to this partly filled shell there needn't hold in HSE06.", "The remaining notes are on the crystal's structure and ground state.", "The magnetic order is undecided, since no other order was obtained on this structure.", "A distortion to a lower symmetry shifts atoms by up to 0.02 Å, which is averaged out in the structure that is given."]}, "run_times": {"this_property": ["HSE06 single point with band energies (20 atoms, 36 k-points, bands at 12 k-points, spin-polarised): 59 min on 16 vCPUs (AMD EPYC)."]}}